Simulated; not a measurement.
{"material": "Zr₅Si₃ on AlGaSb₂(001)", "family": "semiconductors under one contact", "design": {"semiconductor": "AlGaSb2", "face": "(001)", "contact": "Zr5Si3"}, "name": "Zr₅Si₃ on AlGaSb₂(001)", "semiconductor": "AlGaSb2", "semiconductor_face": "(001)", "contact": "Zr5Si3", "contact_structure": "Mn₅Si₃ type", "contact_space_group": "P6_3/mcm", "spin": "none, so any magnetic order is left out", "terminating_element": null, "segregated_element": null, "method": "Periodic cells of alternating semiconductor and contact, each with two interfaces and its own orientation of the contact, which takes the strain. The learned potential PET-MAD chose each cell's endings and arrangement. Our DFT code then relaxed all but the semiconductor's middle in r²SCAN (PAW, 480 eV). A barrier joins r²SCAN's Fermi level to the bulk's HSE06 band edges through the electrostatic potential in that middle, with spin–orbit coupling in the valence edge. It and the interface energy are means of the cell's two interfaces. The interface energy is against the bulk semiconductor and the strained contact, whose strain energy is the learned potential's, at the chemical potentials given, which are in the middle of any range that is left free, and against the pure element for any added atoms. That with no reservoir has each cell at the potentials that favour it least, of those that the two crystals allow with the difference between the two mixed elements held as given. A relaxation has settled once its forces are under 0.12 eV/Å and the next step promises under 0.03 eV, or once they are under 0.35 eV/Å and two steps have gained under 0.03 eV.", "check_against_measurements": {"summary": "The calculated electron barriers were compared with 84 published values, for cleanly laid metals and a few silicides on 16 semiconductors, and their difference between two semiconductors under one contact was 0.42 eV off (root mean square), or 0.38 eV without two partly finished cases. Diamond, SiC, GaN and ZnO were then set aside, as their barriers had been 0.6 to 1.2 eV off in separate checks of changing the contact, and on the other eleven it was 0.30 eV off, against 0.58 eV for predicting none, with barriers that were 0.16 eV too low on average, and nearly 0.4 eV on ZnS, ZnTe and CdTe. The difference between two contacts on one III–V crystal was worse than predicting none, and so was that between two nitrides or other such compounds on Si or Ge. On Ge, counting a later comparison, six of the seven contacts that were calculated under 0.35 eV measure 0.49 to 0.60. The ordered alloys, InAs, GaSb, AlSb, AlP, BP, BAs, BeTe, CdSe, the polar faces of CdS, compound contacts on any of these but Si and Ge, hole barriers, interface energies and the effect of changing the face are unchecked.", "properties": {"electron barrier": {"bar": "missed, with an error in a change of 0.42 eV, against a bar of 0.40 and 1.50 for predicting no change, once two partly finished cases are counted", "least_change_taken_as_resolved": "0.45 eV"}}, "failed": {"a barrier's change between two contacts on one III–V crystal": "an error in a change of 0.22 eV, against a bar of 0.40 and 0.17 for predicting no change", "a barrier's change between two nitrides or other such compounds on Si or Ge": "an error in a change of 0.36 eV, against a bar of 0.40 and 0.26 for predicting no change"}}, "notes": ["every interface is clean and at 0 K; the search lets the outer 3 to 4 Å of each crystal mix, which for a reactive metal can take up most or all of the contact, as that may be only 11 Å thick", "the search is short and can miss the lowest arrangement, and the barriers have no image lowering or band bending", "the k-mesh is shifted to leave out the zone's centre, so states at a band's very edge aren't sampled; a negative barrier means that the Fermi level lies in the band, and its size is rough", "VASP supplied the band edges' small steps from the k-mesh to the true extrema, and the spin–orbit shift", "the two mixed elements' chemical potentials differ as the energies of formation of AlSb and GaSb do, or as nearly as the contact allows", "AlGaSb₂ is an ordered crystal, which stands for the alloy with equal parts", "a parent compound's calculated gap is 0.2 to 0.4 eV too narrow, so this crystal's is probably narrower than the real alloy's"], "caution": "Some of these results are doubtful; see the notes after them.", "electron_barrier_eV": 0.52, "hole_barrier_eV": 0.33, "hse06_band_gap_eV": 0.85, "interface_energy_J_per_m2": 0.5, "interface_energy_with_no_reservoir_J_per_m2": 1.18, "values_are": "means over the cells", "cells_without_a_result": 0, "barrier_standard_error_eV": 0.17, "barrier_standard_error_is": "from the difference between a cell's two interfaces", "chemical_potentials_against_the_elements_eV": {"Al": -0.3, "Ga": -0.23, "Sb": -0.23, "Zr": -0.7, "Si": -1.17}, "cells": [{"contact_face": "(11-21)", "contact_strains_percent": [0.5, -0.5], "area_angstrom2": 95.0, "formula": "Al20Ga20Sb45Si18Zr40", "electron_barrier_eV": 0.52, "hole_barrier_eV": 0.33, "interface_energy_J_per_m2": 0.5, "rough_electron_barriers_at_the_semiconductors_upper_and_lower_faces_from_the_field_in_its_middle_eV": [0.69, 0.35], "depth_of_the_deepest_atom_whose_bonding_differs_from_the_bulks_angstrom": 4.7, "k_mesh": [4, 4, 1], "largest_force_eV_per_angstrom": 0.107, "relaxation_settled": true, "thickest_mixed_layer_angstrom": 2.4, "contact_atoms": 58, "contact_atoms_over_3.6_angstrom_from_the_semiconductors": 34, "structure_from_the_learned_potential": {"lattice_angstrom": [[4.358, 8.716, 0.0], [-8.716, 4.358, 0.0], [1.486, -5.263, 37.591]], "species": ["Zr", "Si", "Si", "Zr", "Si", "Zr", "Si", "Zr", "Si", "Si", "Zr", "Zr", "Zr", "Zr", "Zr", "Zr", "Zr", "Sb", "Sb", "Sb", "Sb", "Al", "Sb", "Zr", "Al", "Al", "Al", "Zr", "Al", "Sb", "Sb", "Sb", "Sb", "Sb", "Ga", "Ga", "Ga", "Ga", "Ga", "Sb", "Sb", "Sb", "Sb", "Sb", "Al", "Al", "Al", "Al", "Al", "Sb", "Sb", "Sb", "Sb", "Sb", "Ga", "Ga", "Ga", "Ga", "Ga", "Sb", "Sb", "Sb", "Sb", "Sb", "Al", "Al", "Al", "Al", "Al", "Sb", "Sb", "Sb", "Sb", "Sb", "Ga", "Ga", "Ga", "Ga", "Ga", "Sb", "Sb", "Sb", "Sb", "Sb", "Al", "Al", "Al", "Al", "Al", "Sb", "Sb", "Sb", "Sb", "Sb", "Ga", "Ga", "Ga", "Ga", "Ga", "Sb", "Sb", "Sb", "Sb", "Sb", "Zr", "Zr", "Zr", "Zr", "Zr", "Zr", "Zr", "Si", "Si", "Zr", "Si", "Zr", "Zr", "Si", "Si", "Si", "Zr", "Zr", "Zr", "Zr", "Zr", "Zr", "Zr", "Zr", "Si", "Si", "Si", "Zr", "Zr", "Si", "Si", "Si", "Zr", "Zr", "Zr", "Zr", "Zr", "Zr", "Zr"], "cartesian_positions_angstrom": [[0.16, 3.692, -16.396], [-6.04, 9.111, -16.074], [-2.483, 3.068, -16.052], [-4.854, 11.623, -15.775], [-7.627, 5.276, -15.747], [-4.913, 4.374, -15.684], [-2.186, 10.816, -15.613], [-1.271, 8.014, -15.604], [1.333, 8.74, -15.496], [-3.834, 7.082, -15.474], [1.138, 6.178, -14.229], [-2.129, 5.281, -14.165], [-1.102, 1.333, -14.071], [-6.191, 6.916, -14.066], [-0.088, 10.489, -13.846], [-3.601, 9.285, -13.829], [-7.072, 3.867, -13.375], [0.024, 3.763, -13.121], [3.433, 7.238, -12.946], [-4.42, 4.506, -12.648], [-1.082, 7.811, -12.633], [1.416, 9.018, -11.74], [-5.598, 8.57, -11.724], [-2.224, 2.972, -11.347], [-6.504, 5.914, -11.105], [-2.215, 11.238, -10.943], [-2.098, 5.896, -10.852], [4.107, 8.768, -10.684], [2.118, 6.496, -10.54], [-0.012, 2.466, -9.343], [-4.36, 2.168, -9.413], [-4.346, 6.429, -9.399], [-4.272, 10.826, -9.065], [-0.107, 6.528, -9.15], [-4.359, 4.302, -7.76], [-4.362, 8.506, -7.685], [-0.004, 0.135, -7.673], [0.02, 4.448, -7.595], [-0.01, 8.8, -7.738], [-6.537, 4.358, -6.152], [2.179, 4.358, -6.152], [2.179, 8.716, -6.152], [-2.179, 4.358, -6.152], [-2.179, 8.716, -6.152], [-2.179, 10.896, -4.608], [-6.537, 6.537, -4.608], [2.179, 6.537, -4.608], [-2.179, 2.179, -4.608], [-2.179, 6.537, -4.608], [-4.358, 2.179, -3.064], [-4.358, 6.537, -3.064], [-4.358, 10.896, -3.064], [0.0, 2.179, -3.064], [0.0, 6.537, -3.064], [-4.358, 4.358, -1.532], [-4.358, 8.716, -1.532], [0.0, 0.0, -1.532], [0.0, 4.358, -1.532], [0.0, 8.716, -1.532], [-6.537, 4.358, 0.0], [2.179, 4.358, 0.0], [2.179, 8.716, 0.0], [-2.179, 4.358, 0.0], [-2.179, 8.716, 0.0], [-2.179, 10.896, 1.544], [-6.537, 6.537, 1.544], [2.179, 6.537, 1.544], [-2.179, 2.179, 1.544], [-2.179, 6.537, 1.544], [-4.358, 2.179, 3.088], [-4.358, 6.537, 3.088], [-4.358, 10.896, 3.088], [0.0, 2.179, 3.088], [0.0, 6.537, 3.088], [-4.358, 4.358, 4.62], [-4.358, 8.716, 4.62], [0.0, 0.0, 4.62], [0.0, 4.358, 4.62], [0.0, 8.716, 4.62], [-6.537, 4.358, 6.152], [2.179, 4.358, 6.152], [2.179, 8.716, 6.152], [-2.179, 4.358, 6.152], [-2.179, 8.716, 6.152], [-2.114, 10.913, 7.679], [-6.605, 6.564, 7.77], [2.262, 6.507, 7.694], [-2.17, 2.184, 7.788], [-2.301, 6.526, 7.563], [-0.112, 6.37, 8.945], [-4.347, 6.49, 9.191], [-4.375, 2.376, 9.325], [-4.25, 10.887, 9.308], [-0.011, 2.332, 9.477], [-0.006, 8.637, 10.317], [-3.879, 8.595, 10.78], [-0.87, 4.755, 10.983], [-8.519, 4.423, 10.993], [-3.929, 4.589, 11.06], [2.141, 7.497, 11.404], [-1.54, 7.54, 12.303], [-6.001, 7.937, 12.314], [-2.44, 1.865, 12.44], [-2.619, 11.369, 12.833], [0.172, 2.684, 12.862], [-2.408, 4.73, 13.404], [1.202, 5.879, 13.568], [-5.833, 5.137, 13.633], [3.657, 8.292, 13.745], [-3.756, 8.943, 13.788], [-0.379, 9.945, 13.875], [-3.894, 6.422, 15.082], [1.284, 8.119, 15.179], [-1.265, 7.17, 15.212], [-0.346, 4.36, 15.224], [-6.387, 7.907, 15.33], [-1.98, 2.124, 15.359], [-7.984, 5.613, 15.317], [-4.423, 3.435, 15.654], [-5.239, 10.434, 15.671], [-2.707, 11.489, 16.047], [-2.378, 4.888, 17.0], [0.973, 5.986, 17.045], [-5.706, 5.643, 16.971], [3.211, 8.623, 17.01], [-0.105, 9.376, 17.084], [-3.522, 8.246, 17.036], [0.208, 2.759, 17.807], [-2.409, 2.168, 18.164], [-6.055, 8.208, 18.149], [-7.55, 4.246, 18.536], [-4.859, 3.52, 18.598], [-4.912, 10.767, 18.61], [-2.226, 10.039, 18.682], [1.359, 7.76, 19.074], [-3.717, 6.083, 19.025], [-1.261, 7.172, 19.413], [-0.957, 0.552, 20.168], [-6.248, 6.036, 20.149], [0.113, 10.033, 20.216], [-4.087, 8.639, 20.218], [1.325, 5.042, 20.202], [-2.034, 3.935, 20.183]]}, "structure_relaxed_in_r2scan": {"lattice_angstrom": [[4.358, 8.716, 0.0], [-8.716, 4.358, 0.0], [1.485, -5.261, 37.592]], "species": ["Zr", "Si", "Si", "Zr", "Si", "Zr", "Si", "Zr", "Si", "Si", "Zr", "Zr", "Zr", "Zr", "Zr", "Zr", "Zr", "Sb", "Sb", "Sb", "Sb", "Al", "Sb", "Zr", "Al", "Al", "Al", "Zr", "Al", "Sb", "Sb", "Sb", "Sb", "Sb", "Ga", "Ga", "Ga", "Ga", "Ga", "Sb", "Sb", "Sb", "Sb", "Sb", "Al", "Al", "Al", "Al", "Al", "Sb", "Sb", "Sb", "Sb", "Sb", "Ga", "Ga", "Ga", "Ga", "Ga", "Sb", "Sb", "Sb", "Sb", "Sb", "Al", "Al", "Al", "Al", "Al", "Sb", "Sb", "Sb", "Sb", "Sb", "Ga", "Ga", "Ga", "Ga", "Ga", "Sb", "Sb", "Sb", "Sb", "Sb", "Al", "Al", "Al", "Al", "Al", "Sb", "Sb", "Sb", "Sb", "Sb", "Ga", "Ga", "Ga", "Ga", "Ga", "Sb", "Sb", "Sb", "Sb", "Sb", "Zr", "Zr", "Zr", "Zr", "Zr", "Zr", "Zr", "Si", "Si", "Zr", "Si", "Zr", "Zr", "Si", "Si", "Si", "Zr", "Zr", "Zr", "Zr", "Zr", "Zr", "Zr", "Zr", "Si", "Si", "Si", "Zr", "Zr", "Si", "Si", "Si", "Zr", "Zr", "Zr", "Zr", "Zr", "Zr", "Zr"], "cartesian_positions_angstrom": [[0.161, 3.693, -16.386], [-6.012, 9.071, -16.021], [-2.479, 3.046, -16.016], [-4.873, 11.607, -15.801], [-7.625, 5.261, -15.76], [-4.918, 4.376, -15.687], [-2.194, 10.79, -15.637], [-1.287, 8.048, -15.611], [1.328, 8.735, -15.471], [-3.846, 7.069, -15.477], [1.149, 6.2, -14.228], [-2.143, 5.307, -14.123], [-1.067, 1.281, -14.036], [-6.208, 6.873, -14.04], [-0.093, 10.478, -13.87], [-3.631, 9.256, -13.85], [-7.064, 3.814, -13.415], [0.03, 3.764, -13.181], [3.45, 7.2, -12.964], [-4.438, 4.478, -12.674], [-1.117, 7.808, -12.653], [1.418, 8.965, -11.814], [-5.586, 8.577, -11.707], [-2.214, 2.906, -11.392], [-6.46, 5.914, -11.124], [-2.201, 11.159, -10.994], [-2.021, 5.855, -10.845], [4.121, 8.812, -10.764], [2.147, 6.542, -10.51], [-0.058, 2.433, -9.286], [-4.355, 2.196, -9.417], [-4.31, 6.427, -9.405], [-4.249, 10.89, -9.042], [-0.078, 6.544, -9.127], [-4.364, 4.306, -7.739], [-4.36, 8.508, -7.683], [-0.002, 0.152, -7.644], [0.012, 4.461, -7.576], [-0.008, 8.823, -7.73], [-6.537, 4.358, -6.152], [2.179, 4.358, -6.152], [2.179, 8.716, -6.152], [-2.179, 4.358, -6.152], [-2.179, 8.716, -6.152], [-2.179, 10.896, -4.608], [-6.537, 6.537, -4.608], [2.179, 6.537, -4.608], [-2.179, 2.179, -4.608], [-2.179, 6.537, -4.608], [-4.358, 2.179, -3.064], [-4.358, 6.537, -3.064], [-4.358, 10.896, -3.064], [0.0, 2.179, -3.064], [0.0, 6.537, -3.064], [-4.358, 4.358, -1.532], [-4.358, 8.716, -1.532], [0.0, 0.0, -1.532], [0.0, 4.358, -1.532], [0.0, 8.716, -1.532], [-6.537, 4.358, 0.0], [2.179, 4.358, 0.0], [2.179, 8.716, 0.0], [-2.179, 4.358, 0.0], [-2.179, 8.716, 0.0], [-2.179, 10.896, 1.544], [-6.537, 6.537, 1.544], [2.179, 6.537, 1.544], [-2.179, 2.179, 1.544], [-2.179, 6.537, 1.544], [-4.358, 2.179, 3.088], [-4.358, 6.537, 3.088], [-4.358, 10.896, 3.088], [0.0, 2.179, 3.088], [0.0, 6.537, 3.088], [-4.358, 4.358, 4.62], [-4.358, 8.716, 4.62], [0.0, 0.0, 4.62], [0.0, 4.358, 4.62], [0.0, 8.716, 4.62], [-6.537, 4.358, 6.152], [2.179, 4.358, 6.152], [2.179, 8.716, 6.152], [-2.179, 4.358, 6.152], [-2.179, 8.716, 6.152], [-2.118, 10.911, 7.675], [-6.599, 6.569, 7.781], [2.27, 6.507, 7.69], [-2.176, 2.184, 7.78], [-2.296, 6.529, 7.582], [-0.092, 6.336, 8.954], [-4.345, 6.538, 9.228], [-4.375, 2.381, 9.316], [-4.245, 10.929, 9.313], [-0.035, 2.35, 9.46], [0.006, 8.624, 10.278], [-3.841, 8.665, 10.805], [-0.838, 4.74, 11.003], [-8.51, 4.489, 11.029], [-3.882, 4.582, 11.039], [2.167, 7.505, 11.436], [-1.492, 7.546, 12.308], [-6.003, 7.928, 12.317], [-2.475, 1.885, 12.425], [-2.608, 11.335, 12.848], [0.155, 2.657, 12.883], [-2.412, 4.756, 13.404], [1.238, 5.87, 13.576], [-5.853, 5.142, 13.619], [3.687, 8.295, 13.754], [-3.743, 8.924, 13.789], [-0.382, 9.952, 13.923], [-3.891, 6.405, 15.078], [1.293, 8.1, 15.172], [-1.254, 7.124, 15.206], [-0.356, 4.361, 15.248], [-6.383, 7.904, 15.329], [-1.989, 2.109, 15.357], [-7.996, 5.624, 15.342], [-4.431, 3.454, 15.642], [-5.266, 10.473, 15.626], [-2.709, 11.491, 16.051], [-2.373, 4.869, 17.011], [0.977, 5.969, 17.047], [-5.721, 5.63, 16.98], [3.233, 8.617, 17.019], [-0.112, 9.371, 17.074], [-3.528, 8.259, 17.015], [0.206, 2.749, 17.818], [-2.407, 2.149, 18.171], [-6.061, 8.192, 18.16], [-7.553, 4.239, 18.586], [-4.859, 3.517, 18.606], [-4.913, 10.758, 18.606], [-2.23, 10.037, 18.642], [1.344, 7.758, 19.071], [-3.722, 6.103, 19.004], [-1.267, 7.161, 19.416], [-0.959, 0.532, 20.194], [-6.252, 6.032, 20.16], [0.087, 10.032, 20.222], [-4.082, 8.658, 20.221], [1.323, 5.047, 20.197], [-2.044, 3.934, 20.177]]}}], "notes_on_the_results": {"notes": ["in cell 1 the two interfaces together are rich in the semiconductor's anions, as the search could choose among a face's endings and add atoms; a real contact with fewer to draw on could have another barrier", "in its cell the two crystals have mixed, so the interface isn't abrupt: the barrier there is that of the mixed layer found, and not of the contact's own crystal and face, and the interface energy includes the heat of that reaction, as far as this thin cell and short search let it go", "the search could add or remove atoms at the chemical potentials given, as if from a reservoir, and the interface energy includes what that gained; had the two crystals been their only source, with pure elements left over or the alloy's proportions shifted, the same cells would give 1.18 J/m², or less if those elements reacted in turn", "along (001) this ordered alloy is a stack of pure planes, and the search tried only three of each face's four endings, so which parent compound's layer meets the contact, and a surplus of up to a plane, may come from that limit or from only a slight preference"]}, "run_times": ["structure search with the learned potential PET-MAD (143 atoms): 770 s on 16 vCPUs (AMD EPYC).", "r²SCAN relaxation in our DFT code (143 atoms): 156 s on 16 vCPUs (AMD EPYC).", "r²SCAN single point in our DFT code (143 atoms): 306 s on 60 vCPUs (AMD EPYC)."]}